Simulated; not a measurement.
{"material": "amorphous SiO₂/largely crystalline HfO₂ with an oxide layer of 75% Rb and 25% Mg", "family": "dipole layers between amorphous silica and largely crystalline hafnia", "design": {"dopant": "Rb", "codopant": "Mg", "share": 25}, "added_cations_1e14_per_cm2": {"Mg": 1.81, "Rb": 5.44}, "method": "Learned potentials made this structure. NEP89 quenched the two films, and PET-MAD relaxed them, and then, with every mass set to 25 u, melted the middle of the stack at 5000 K, held it at 3200 K for 4.5 ps, cooled it to 1400 K in 9 ps and then to 100 K, and relaxed it. r²SCAN at 500 eV (PAW, Γ point, dipole correction) then relaxed it for up to 12 steps, towards 0.12 eV/Å. Atoms tagged 0 stayed where the potentials put them, and those tagged 2 moved as one body. The undoped stacks' and crystalline oxides' values were calculated beforehand in the DFT code, with the same PAW files. A threshold shift is the vacuum step of a blank, which is the same stack with a layer of HfO₂, less this stack's.", "check_against_measurements": "This method missed its check: for six elements, differences between mean shifts were 0.32 V off, where 0.25 was allowed and predicting no change gives 0.44. That supports a large change's direction, and not its size. The other quantities are unchecked. No measured shift was compared for Rb.", "limits": "There is no silicon channel, gate metal or fixed charge, and the layer was put at the interface by hand. The potentials have no explicit long-range electrostatics. PET-MAD's energies favour large dipoles more than r²SCAN's do, so it probably exaggerates differences between layers. The slab's free faces can set its gap. The melt's height is fixed by an assumed volume for each oxide, which the added thickness mostly repeats.", "note": "This is one small glass. Its step scatters from glass to glass by 0.6 to 1.2 V, depending on the layer, so only the mean of many is a prediction. A state's shares are as the DFT code divides it among the atoms, and another division would give other shares.", "zero_of_the_shifts": "The blank only adds HfO₂ to HfO₂, which should shift nothing, yet its vacuum step lies 0.26 ± 0.05 V from that of the stack with no layer, for an unknown cause. So the zero of these shifts is unsure by about that much, and those from the blank were mostly more negative than the measured ones.", "threshold_shift_of_all_cells_V": {"mean": -1.719, "standard_error": 0.12, "cells": 122, "mean_from_the_stack_with_no_layer": -1.463}, "r2SCAN": {"vacuum_step_hafnia_less_silica_eV": 0.56, "slab_gap_eV": 3.297, "highest_filled_state_shares": {"Si": 0.0, "O": 0.93, "Hf": 0.03, "Mg": 0.01, "Rb": 0.02}, "lowest_empty_state_shares": {"Si": 0.19, "O": 0.67, "Hf": 0.01, "Mg": 0.01, "Rb": 0.11}, "threshold_shift_V": -2.339, "largest_force_left_eV_per_angstrom": 0.198, "dopants": {"Mg": {"effective_coordination_number": 3.89, "oxygen_bond_angstrom": 1.982, "share_of_its_oxygens_on_Si": 0.67, "share_of_its_oxygens_on_Hf": 0.33}, "Rb": {"effective_coordination_number": 4.97, "oxygen_bond_angstrom": 2.911, "share_of_its_oxygens_on_Si": 0.7, "share_of_its_oxygens_on_Hf": 0.41}}, "Si_O_Si_bridges": 43, "oxygens_on_one_Si": 10, "O_O_bonds": 0}, "structure_from_the_learned_potentials": {"cell_angstrom": [10.5, 10.5, 29.0], "elements": "Si O O Si O O O O O O O O O O Si O O O O Si O Si O Si O O O Si O O Si O Si Si O O O O O Si O O Si Si Si Si Si O O O O O O Si Si O O O Si Si Si Si O O O O O O Si Si O O O O O Hf O O Hf Hf O O O Hf Hf O Hf O Hf O O Hf O O O O O O O O O O Hf Hf O Hf O Hf Hf Hf O O Hf O O O O O O O O Hf O O O O O O Hf O O Hf O Hf Hf O Hf O Hf Hf Hf O O O O Mg O Rb Rb O Mg O Rb Rb Rb Rb O", "tags": "0110000011001011011111110101001001100110111010111110011011000011000001101222211212122212221112222212212111211111211122111211212112221111222121221111111111111", "positions_angstrom": [[5.218, 5.362, 7.951], [9.127, 7.851, 12.012], [8.842, 3.486, 9.398], [4.324, 3.213, 6.062], [1.137, 1.319, 5.878], [6.629, 0.207, 6.081], [0.399, 10.289, 8.032], [4.559, 6.758, 7.392], [3.003, 3.454, 10.206], [2.268, 5.252, 18.447], [2.836, 3.386, 5.42], [2.194, 7.564, 6.608], [1.042, 8.709, 9.954], [7.838, 1.337, 8.198], [1.659, 3.194, 9.333], [9.424, 6.057, 10.032], [4.456, 1.588, 6.191], [0.811, 0.012, 11.747], [4.863, 6.958, 11.675], [8.608, 1.584, 13.494], [5.241, 5.442, 9.549], [4.259, 9.98, 9.379], [2.966, 0.22, 10.106], [6.349, 3.146, 11.825], [0.028, 6.51, 5.46], [8.306, 0.07, 13.127], [10.154, 7.907, 7.613], [8.664, 7.377, 10.579], [5.563, 3.87, 5.186], [4.366, 4.037, 7.485], [0.741, 1.677, 11.731], [4.326, 9.26, 6.24], [7.028, 4.199, 5.888], [9.688, 4.794, 9.042], [7.092, 7.067, 10.399], [3.38, 8.829, 8.604], [7.637, 2.713, 6.096], [5.129, 9.372, 10.6], [4.764, 2.889, 12.157], [1.472, 2.885, 6.157], [2.756, 4.726, 12.579], [8.991, 8.76, 9.675], [4.561, 8.582, 11.953], [0.607, 7.782, 6.29], [3.204, 3.384, 11.884], [0.201, 0.11, 6.411], [1.856, 9.306, 16.977], [6.521, 4.806, 11.75], [10.058, 2.175, 12.725], [7.394, 2.637, 12.973], [2.883, 8.708, 11.783], [1.792, 2.91, 7.748], [9.182, 0.542, 6.1], [5.946, 6.048, 10.883], [8.121, 2.005, 9.656], [9.522, 5.233, 7.509], [6.712, 2.467, 10.397], [0.785, 2.126, 10.176], [10.381, 8.952, 8.845], [7.81, 1.194, 6.596], [5.103, 0.162, 6.632], [3.623, 8.076, 7.179], [0.766, 4.557, 9.362], [8.936, 0.984, 10.526], [5.194, 0.178, 8.24], [0.514, 9.245, 5.576], [6.644, 5.122, 7.183], [0.252, 3.848, 5.684], [9.777, 5.136, 5.922], [1.956, 9.691, 10.895], [2.169, 2.162, 12.384], [8.309, 4.967, 5.2], [2.045, 2.976, 17.558], [5.447, 8.613, 21.989], [5.448, 5.894, 21.805], [1.95, 7.148, 23.386], [1.95, 5.894, 21.805], [1.849, 8.128, 18.198], [8.713, 6.005, 19.66], [5.445, 1.893, 23.378], [7.228, 9.994, 20.036], [3.695, 0.6, 23.743], [3.667, 9.978, 20.098], [7.196, 9.73, 22.275], [0.198, 4.485, 22.292], [1.944, 3.368, 21.996], [3.97, 8.718, 18.487], [7.194, 3.04, 23.812], [8.944, 1.893, 23.381], [8.947, 3.371, 21.999], [8.924, 1.724, 15.051], [3.749, 3.588, 18.538], [8.29, 1.721, 17.88], [7.196, 8.294, 23.808], [1.94, 0.644, 21.791], [8.951, 5.899, 21.811], [8.944, 0.646, 21.792], [1.949, 8.615, 21.988], [9.146, 9.68, 18.175], [0.195, 3.039, 23.814], [5.445, 0.642, 21.791], [10.383, 7.276, 19.509], [3.697, 4.483, 22.285], [1.707, 0.975, 19.641], [0.294, 4.876, 20.123], [5.459, 6.092, 19.659], [3.699, 8.296, 23.807], [1.796, 6.532, 19.827], [7.139, 3.285, 18.556], [0.482, 4.124, 18.233], [8.879, 4.397, 18.334], [3.936, 4.641, 20.235], [5.448, 7.146, 23.387], [5.353, 2.263, 18.088], [7.156, 7.24, 19.95], [3.51, 2.014, 19.806], [7.194, 0.598, 23.747], [3.7, 5.851, 23.76], [3.704, 7.257, 19.917], [5.434, 10.064, 18.21], [7.117, 2.028, 20.078], [3.698, 9.731, 22.271], [7.114, 4.693, 20.166], [8.358, 7.07, 17.757], [7.198, 5.851, 23.765], [0.554, 8.984, 16.1], [8.948, 8.617, 21.997], [0.234, 10.187, 20.212], [8.951, 0.707, 19.583], [5.448, 3.367, 21.993], [0.205, 5.852, 23.768], [1.944, 1.893, 23.379], [5.491, 4.733, 18.119], [5.371, 0.915, 19.689], [7.184, 8.767, 18.233], [7.307, 9.454, 16.381], [0.199, 9.733, 22.273], [0.192, 0.598, 23.748], [8.95, 7.15, 23.393], [10.211, 7.655, 17.518], [7.197, 4.485, 22.29], [0.211, 5.818, 16.974], [3.695, 3.04, 23.808], [0.202, 8.296, 23.807], [1.877, 0.197, 17.78], [8.581, 0.401, 16.486], [5.024, 8.976, 13.376], [1.281, 1.646, 15.278], [7.461, 8.019, 14.227], [3.347, 9.061, 16.433], [9.113, 9.881, 11.573], [5.45, 7.487, 18.043], [10.284, 5.078, 13.084], [5.244, 0.436, 15.404], [3.516, 6.725, 14.835], [2.505, 6.345, 10.275], [0.13, 2.166, 19.323]]}, "structure_after_r2SCAN": {"cell_angstrom": [10.5, 10.5, 29.0], "elements": "Si O O Si O O O O O O O O O O Si O O O O Si O Si O Si O O O Si O O Si O Si Si O O O O O Si O O Si Si Si Si Si O O O O O O Si Si O O O Si Si Si Si O O O O O O Si Si O O O O O Hf O O Hf Hf O O O Hf Hf O Hf O Hf O O Hf O O O O O O O O O O Hf Hf O Hf O Hf Hf Hf O O Hf O O O O O O O O Hf O O O O O O Hf O O Hf O Hf Hf O Hf O Hf Hf Hf O O O O Mg O Rb Rb O Mg O Rb Rb Rb Rb O", "tags": "0110000011001011011111110101001001100110111010111110011011000011000001101222211212122212221112222212212111211111211122111211212112221111222121221111111111111", "positions_angstrom": [[5.218, 5.362, 7.951], [9.049, 7.972, 12.047], [8.836, 3.528, 9.384], [4.324, 3.213, 6.062], [1.137, 1.319, 5.878], [6.629, 0.207, 6.081], [0.399, 10.289, 8.032], [4.559, 6.758, 7.392], [2.993, 3.526, 10.177], [1.931, 6.621, 18.249], [2.836, 3.386, 5.42], [2.194, 7.564, 6.608], [1.046, 8.721, 9.954], [7.838, 1.337, 8.198], [1.65, 3.249, 9.314], [9.395, 6.133, 10.027], [4.456, 1.588, 6.191], [0.766, 0.075, 11.689], [4.814, 7.04, 11.636], [8.74, 1.95, 13.412], [5.228, 5.494, 9.538], [4.241, 9.999, 9.372], [2.937, 0.249, 10.052], [6.323, 3.25, 11.712], [0.028, 6.51, 5.46], [8.593, 0.363, 13.309], [10.154, 7.907, 7.613], [8.638, 7.458, 10.602], [5.563, 3.87, 5.186], [4.366, 4.037, 7.485], [0.777, 1.745, 11.668], [4.326, 9.26, 6.24], [7.028, 4.199, 5.888], [9.674, 4.849, 9.064], [7.069, 7.156, 10.389], [3.38, 8.829, 8.604], [7.637, 2.713, 6.096], [5.115, 9.441, 10.605], [4.762, 2.944, 12.097], [1.472, 2.885, 6.157], [2.678, 4.671, 12.615], [8.993, 8.809, 9.669], [4.55, 8.652, 11.957], [0.607, 7.782, 6.29], [3.192, 3.401, 11.85], [0.201, 0.11, 6.411], [1.569, 10.598, 16.761], [6.478, 4.897, 11.71], [10.132, 2.427, 12.552], [7.371, 2.707, 12.802], [2.872, 8.809, 11.808], [1.792, 2.91, 7.748], [9.182, 0.542, 6.1], [5.916, 6.144, 10.864], [8.075, 2.069, 9.637], [9.522, 5.233, 7.509], [6.635, 2.594, 10.259], [0.796, 2.14, 10.101], [10.381, 8.952, 8.845], [7.81, 1.194, 6.596], [5.103, 0.162, 6.632], [3.623, 8.076, 7.179], [0.759, 4.61, 9.339], [8.827, 1.055, 10.565], [5.194, 0.178, 8.24], [0.514, 9.245, 5.576], [6.644, 5.122, 7.183], [0.252, 3.848, 5.684], [9.777, 5.136, 5.922], [1.934, 9.748, 10.881], [2.252, 2.098, 12.282], [8.309, 4.967, 5.2], [1.773, 4.429, 17.204], [5.124, 10.04, 21.804], [5.125, 7.321, 21.62], [1.627, 8.576, 23.201], [1.626, 7.322, 21.62], [1.531, 9.439, 17.979], [8.398, 7.374, 19.472], [5.122, 3.32, 23.193], [6.906, 11.411, 19.858], [3.372, 2.027, 23.558], [3.332, 11.415, 19.926], [6.873, 11.158, 22.09], [-0.126, 5.913, 22.107], [1.621, 4.795, 21.811], [3.626, 10.167, 18.324], [6.87, 4.467, 23.627], [8.621, 3.32, 23.196], [8.624, 4.798, 21.814], [9.028, 2.55, 14.859], [3.42, 4.985, 18.333], [7.983, 3.073, 17.67], [6.873, 9.722, 23.624], [1.617, 2.072, 21.606], [8.628, 7.326, 21.626], [8.62, 2.073, 21.607], [1.626, 10.042, 21.803], [8.828, 11.02, 18.046], [-0.129, 4.467, 23.629], [5.122, 2.069, 21.606], [10.076, 8.632, 19.308], [3.374, 5.91, 22.1], [1.437, 2.305, 19.478], [-0.031, 6.25, 19.924], [5.121, 7.496, 19.474], [3.375, 9.724, 23.622], [1.494, 7.901, 19.641], [6.84, 4.654, 18.366], [0.174, 5.47, 18.032], [8.58, 5.762, 18.129], [3.594, 6.076, 20.029], [5.124, 8.574, 23.202], [5.056, 3.678, 17.942], [6.838, 8.636, 19.757], [3.175, 3.432, 19.599], [6.87, 2.026, 23.562], [3.377, 7.279, 23.575], [3.378, 8.695, 19.729], [5.124, 11.46, 18.04], [6.841, 3.431, 19.892], [3.375, 11.158, 22.086], [6.778, 6.093, 19.949], [8.041, 8.413, 17.583], [6.875, 7.279, 23.58], [0.221, 10.361, 15.937], [8.625, 10.045, 21.812], [-0.084, 11.586, 20.024], [8.643, 2.095, 19.405], [5.124, 4.794, 21.808], [-0.118, 7.279, 23.583], [1.62, 3.32, 23.194], [5.12, 6.169, 17.875], [5.069, 2.326, 19.508], [6.85, 10.131, 18.099], [7.021, 10.689, 16.21], [-0.124, 11.16, 22.088], [-0.131, 2.025, 23.563], [8.627, 8.577, 23.208], [9.896, 9.003, 17.332], [6.873, 5.912, 22.105], [-0.125, 7.174, 16.692], [3.372, 4.468, 23.624], [-0.121, 9.723, 23.622], [1.724, 1.461, 17.628], [8.344, 1.61, 16.386], [5.078, 9.083, 13.349], [1.382, 2.83, 15.054], [7.531, 8.65, 14.56], [3.04, 10.323, 16.183], [9.089, 10.014, 11.678], [5.098, 8.895, 17.864], [10.528, 6.063, 13.903], [5.062, 1.113, 14.675], [3.892, 7.68, 15.586], [2.4, 6.36, 10.477], [-0.103, 3.535, 19.055]]}, "run_times": ["melt and quench of 2 cells with the learned potential PET-MAD, 64 runs (157 atoms): 2,213 to 6,063 s each on 4 vCPUs (AMD EPYC, Intel Xeon).", "r²SCAN relaxation, 122 runs (157 atoms): 121 to 1,077 s each on 16 vCPUs (AMD EPYC, Intel Xeon).", "HSE06 single point, 4 runs (157 atoms): 434 to 821 s each on 16 vCPUs (AMD EPYC, Intel Xeon)."]}